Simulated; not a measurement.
{"formula": "ZnCr2O4", "space_group": "Fd-3m", "property": "the electronic and static permittivities, Born charges and optical vibrations at Γ", "method": {"name": "the dielectric response, starting from the crystal as relaxed in PBE+D3", "program": "our DFT code", "run_in": "PBE+D3", "as_run": ["Our DFT code calculated the response to a field and the vibrations at Γ by perturbation theory in PBE+D3, for the relaxed crystal, in its magnetic order and averaged over that order's domains."], "by_quantity": ["birefringence: PBE+D3, of the electrons alone, at long wavelengths; in size", "refractive index: PBE+D3, of the electrons alone, at long wavelengths"], "in_general": "Perturbation theory gives the electronic permittivity and, except in most magnets, the Born charges. Where it can't take the ground state's functional, another stands in. Harmonic vibrations give the ions' part. Against measurements, r²SCAN's electronic permittivity was typically 5% off (HSE06's 2%), at worst 31% high or 66% low, and the top frequency 3%. Across 120 crystals, r²SCAN's static permittivity was typically 4% off below 20, and 21% above. Our DFT code gives the electrons' response and force constants. A repeat uses VASP. Our own scripts take slopes where runs give only forces or Berry phases, impose symmetry and sum rules, find the modes, and apply Gonze and Lee's formulas."}, "notes": ["Our DFT code calculated the response to a field and the vibrations at Γ by perturbation theory in PBE+D3, for the relaxed crystal, in its magnetic order and averaged over that order's domains."], "structure": {"origin_choice": 2, "cell": {"a": 8.33}, "sites": [["Zn", "8a", 0.125, 0.125, 0.125], ["Cr", "16d", 0.5, 0.5, 0.5], ["O", "32e", 0.2612, 0.2612, 0.2612]], "relaxed_in": "PBE+D3", "starting_structure": "a measured one from the Crystallography Open Database"}, "values": {"electronic_permittivity": 6.07, "static_permittivity": 11.2, "refractive_index": 2.464, "birefringence": 0, "lowest_optical_vibration_at_Γ_in_cm⁻¹": 166, "highest_vibration_at_Γ_without_the_longitudinal_shift_in_cm⁻¹": 662, "highest_vibration_at_Γ_with_the_longitudinal_shift_in_cm⁻¹": 662}, "notes_on_the_results": {"notes": ["Electronic permittivity ε∞, with the ions held: 6.07. Well below the gap and above the vibrations, the mean gives a refractive index of 2.464.", "Born charges in e, as means over directions: Zn +2.33, Cr +2.95 (principal values +2.29, +2.29 and +4.25), O −2.05.", "Static permittivity, with the ions free and the cell held: 11.2. Of the 5.15 that the ions add to the mean, 3.53 comes from the vibration at 472 cm⁻¹ (kinetic energy 66% O and 34% Cr), 0.71 from that at 166 cm⁻¹ (51% Zn, 34% Cr and 16% O) and 0.50 from that at 592 cm⁻¹ (79% O and 20% Cr). The polar vibrations' mean frequency, weighted by what each adds and taken over inverse squares, is 332 cm⁻¹.", "Optical vibrations at Γ, without the longitudinal shift, in cm⁻¹: 166* (×3), 178 (×3), 200 (×3), 281 (×2), 336* (×3), 398, 417 (×3), 434 (×2), 441 (×3), 466 (×2), 472* (×3), 489 (×3), 579 (×3), 592* (×3), 637, 662. Those marked * are infrared-active. The lowest one's kinetic energy is 51% Zn, 34% Cr and 16% O, and the highest one's 100% O. With the field that a long polar wave brings, the polar vibrations reach 657 cm⁻¹ at most, so the highest frequency is still the 662 of one that isn't polar."]}, "run_times": {"this_calculation": ["Our DFT code, PBE+D3 DFPT Γ-point phonons, permittivity and Born charges with their ground state (28 atoms, 64 k-points, 64-point k-mesh for the field's response in a reduced basis, spin-polarised): 34 min on 16 vCPUs (Intel Xeon)."]}}